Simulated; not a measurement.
{"formula": "CaB2N2H10", "space_group": "C2", "property": "effective masses", "method": {"name": "r²SCAN+rVV10 without spin–orbit coupling or phonons, as the bare bands' conductivity masses, averaged over each edge's carriers at 300 K", "program": "The DFT code and BoltzTraP2 26.3.1", "known_error": "In our tests against HSE06 with spin–orbit coupling, r²SCAN's mean masses were 8% off for the electrons of 12 semiconductors and 13% off for the holes of nine, which were mostly too light."}, "notes": ["The layers lie in the ab plane.", "A carrier's mass is the harmonic mean over directions.", "The distance to the next band is the least at one k-point, among the states within 0.1 eV of the edge.", "Coordinates of k are in the reciprocal axes of the conventional cell.", "The remaining notes are on the crystal's structure and ground state.", "The gap in r²SCAN+rVV10 is typically 20 to 30% too narrow, by our tests."], "values": {"electron_mass_mₑ": 0.71, "electron_masses_by_direction_mₑ": {"along b": 0.52, "at 16° from the normal to the bc plane": 0.69, "at 16° from c": 1.1}, "electron_mass_within_layers_mₑ": 0.6, "electron_density_of_states_mass_mₑ": 0.72, "effective_density_of_conduction_states_at_300_K_per_cm3": 1.5e+19, "conduction_bottom_at": "Γ", "distance_to_the_next_conduction_band_eV": 1.1, "hole_mass_mₑ": 2.1, "hole_masses_by_direction_mₑ": {"at 18° from a": 1.0, "at 18° from the normal to the ab plane": 4.2, "along b": 4.5}, "hole_mass_within_layers_mₑ": 1.8, "hole_density_of_states_mass_mₑ": 2.6, "effective_density_of_valence_states_at_300_K_per_cm3": 1.1e+20, "valence_top_at": "zone-boundary point k = (1, 0, 0)", "distance_to_the_next_valence_band_eV": 0.46}, "structure": {"cell": {"a": 9.037, "b": 4.201, "c": 6.316, "beta": 93.45}, "sites": [["Ca", "2a", 0, 0, 0], ["B", "4c", 0.1713, 0.5087, 0.2168], ["N", "4c", 0.1679, 0.098, 0.7147], ["H", "4c", 0.0746, 0.6628, 0.3026], ["H", "4c", 0.1356, -0.0133, 0.5767], ["H", "4c", 0.1515, 0.2281, 0.2593], ["H", "4c", 0.1474, 0.5388, 0.0211], ["H", "4c", 0.1569, 0.3338, 0.6812]], "relaxed_in": "r²SCAN+rVV10", "starting_structure": "a calculated one from the Materials Project"}, "ground_state": {"method": "r²SCAN+rVV10", "program": "dft", "energy_above_hull_meV_per_atom": 37, "magnetic_order": "none"}, "run_times": {"this_property": ["r²SCAN+rVV10 single point with band energies, 5 runs (15 atoms, 72 k-points): from 7 s (bands at 134 k-points) to 13 s (bands at 296 k-points) on 16 vCPUs (AMD EPYC), summing to 43 s.", "BoltzTraP2, band interpolation and Boltzmann transport (15 atoms, 3 bands, 645 irreducible k-points): 10 s on 4 vCPUs (AMD EPYC).", "Together these used 12 vCPU-minutes."]}}